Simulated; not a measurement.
{"formula": "Li(H2SO4)3(HSO4)", "space_group": "P1", "property": "refractive index and optical absorption", "method": {"name": "r²SCAN+rVV10 by independent particles, moved to HSE06's gap, without excitons, local fields, phonons or spin–orbit coupling", "program": "dft", "known_error": "In our tests on 54 crystals with direct gaps over 1.2 eV, it missed the refractive index measured below the gap by 3% on average, while Abbe numbers were about a quarter too high, and absorption near the edge was often only half the measured."}, "notes": ["Local fields would lower the index and the absorption most for light polarised perpendicular to its layers. In our tests on four layered semiconductors, that index less the one within the layers was 0.2 to 0.6 too high, so a large birefringence may be half the real one, and a small one many times too small or of the wrong sign.", "The onsets share the error of HSE06's gap. In our tests on 19 crystals other than halides to which it gave over 6 eV, HSE06 missed the measured gap, mostly an edge of absorption, by 0.65 eV on average, and was usually too narrow.", "The remaining notes are on the crystal's structure and ground state.", "The gap in r²SCAN+rVV10 is typically 20 to 30% too narrow, by our tests."], "structure": {"cell": {"a": 4.848, "b": 7.224, "c": 8.19, "alpha": 82.64, "beta": 85.77, "gamma": 80.9}, "sites": [["Li", "1a", -0.0006, -0.0024, -0.0063], ["H", "1a", 0.1095, 0.4779, 0.8189], ["H", "1a", 0.3135, 0.5705, 0.3283], ["H", "1a", 0.398, 0.9192, 0.7199], ["H", "1a", 0.5936, 0.0819, 0.2541], ["H", "1a", 0.6771, 0.4158, 0.6412], ["H", "1a", 0.8854, 0.5108, 0.1603], ["H", "1a", 0.985, 0.9802, 0.4895], ["S", "1a", 0.1887, 0.2212, 0.313], ["S", "1a", 0.4583, 0.2591, 0.8271], ["S", "1a", 0.5382, 0.7315, 0.1479], ["S", "1a", 0.7999, 0.7714, 0.6667], ["O", "1a", 0.1015, 0.1377, 0.4783], ["O", "1a", 0.101, 0.1317, 0.1823], ["O", "1a", 0.104, 0.4276, 0.2972], ["O", "1a", 0.2684, 0.4286, 0.8918], ["O", "1a", 0.303, 0.7709, 0.047], ["O", "1a", 0.2971, 0.1089, 0.819], ["O", "1a", 0.4498, 0.6627, 0.328], ["O", "1a", 0.5146, 0.1991, 0.303], ["O", "1a", 0.4766, 0.8006, 0.6712], ["O", "1a", 0.5405, 0.325, 0.6451], ["O", "1a", 0.6974, 0.882, 0.1593], ["O", "1a", 0.6964, 0.2216, 0.9253], ["O", "1a", 0.7311, 0.5636, 0.0832], ["O", "1a", 0.8812, 0.5669, 0.6802], ["O", "1a", 0.8937, 0.8506, 0.4962], ["O", "1a", 0.8929, 0.8652, 0.7918]], "relaxed_in": "r²SCAN+rVV10", "starting_structure": "a calculated one from the Materials Project"}, "values": {"refractive_index_at_long_wavelengths": 1.56, "electronic_permittivity": 2.44, "refractive_index_at_589_nm": 1.57, "refractive_index_at_589_nm_by_polarisation": {"at 46° from c": 1.54, "at 55° from b": 1.56, "at 36° from b": 1.61}, "birefringence_at_long_wavelengths": 0.066, "birefringence_at_589_nm": 0.068, "abbe_number": 90, "onset_of_direct_absorption_at_1_per_μm_eV": 9.32, "onset_above_band_gap_eV": 1.17, "onset_of_direct_absorption_at_10_per_μm_eV": 10.02, "direct_absorption_at_589_nm_per_μm": 0, "efficiency_of_an_ideal_solar_cell_0.5_μm_thick_by_direct_absorption_percent": 0.0}, "ground_state": {"method": "r²SCAN+rVV10", "program": "dft", "energy_above_hull_meV_per_atom": 0, "magnetic_order": "none"}, "notes_on_the_results": {"notes": ["Every transition is moved up by 1.34 eV, which makes the least direct gap 8.20 eV, as in HSE06. The band gap in HSE06 is 8.15 eV, and without phonons nothing is absorbed between the two.", "The transition across r²SCAN+rVV10's least direct gap, at Γ, is weak: its Kane energy 2|p|²/m is 0.01 eV, as a mean over polarisations. The first transition at that point whose mean Kane energy is 1 eV or more lies 1.68 eV higher.", "Direct absorption that is under 1 per μm, but can still matter in a thick piece, begins at the least direct gap of 8.20 eV.", "Some polarisation reaches 1 per μm at 9.07 eV, and at 9.44 eV all of them do, a spread of 0.37 eV. The first polarisation lies at 33° from a and the last at 26° from c, 86° apart.", "Up to 15 eV, the mean ε₂, smoothed by 0.1 eV, has a peak of 4.4 at 11.9 eV."]}, "run_times": {"this_property": ["HSE06 single point with band energies (28 atoms, 24 k-points, bands at 5 k-points): 21 s on 16 vCPUs (AMD EPYC).", "r²SCAN+rVV10 single point with independent-particle optics (28 atoms, 64 k-points, 142 bands, k·p interpolation between the k-points): 50 s on 16 vCPUs (Intel Xeon).", "r²SCAN+rVV10 single point with independent-particle optics (28 atoms, 64 k-points, 1 k-point for the optics, 53 empty bands): 23 s on 16 vCPUs (Intel Xeon).", "Together these used 25 vCPU-minutes."]}}